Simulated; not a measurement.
{"formula": "BaNi3Ga2", "space_group": "C2/m", "property": "orbital make-up of the electronic states", "method": {"name": "r²SCAN, with Löwdin's projections of the states", "program": "our DFT code", "known_error": "In our tests on 61 crystals, our DFT code and VASP agreed within 0.05 eV on a centre and 1 point on a share nine times in ten, but another choice of orbitals often changes a share by 10 to 60% of itself, and typically moves a centre by 0.1 eV, or by 0.3 for an early metal's d and 0.7 for a metal's p."}, "notes": ["Our DFT code projects the states on free atoms' orbitals, made orthogonal by Löwdin's method, and our own script averages over energy, so counts and shares are approximate.", "A shell's centre is the mean energy of the middle 80% of its filled states, over all its element's atoms, and its marks are the means around their 10% and 90% points. Its count includes its share of the bonds, so a formally empty shell has one too.", "Energies are from the Fermi level, and states are counted down to −12 eV, or −17 for Ba 5p, Ga 4s and Ga 4p. A shell may have gaps between its marks, so its centre is a mean and needn't be a level. Weight in a distant band can pull a mark far out, and the centre too.", "Densities of states are of both spins, and are converged to about 5%, except beside narrow peaks and in dips. Those at the Fermi level are averaged over about 0.1 eV, so beside a steep edge they take in its tail.", "The rest of the states lies in shells that aren't named, such as most elements' outer s, or in no orbital, as between the atoms. Most metals' empty p shells aren't projected on, so their neighbours' counts and shares take in part of that weight.", "The empty d shell of Ba is projected on for the shares, and not for the counts.", "The d shell of Ba is wide enough to take in part of the neighbours' states, so its weight at the Fermi level can be too high.", "These states are calculated without spin–orbit coupling, which would split Ba 5p."], "values": {"filled_shells": {"Ba 5p": {"electrons_per_atom": 5.9, "centre_eV": -13.72, "lower_mark_eV": -14.0, "upper_mark_eV": -13.2}, "Ni 3d": {"electrons_per_atom": 8.9, "centre_eV": -1.74, "lower_mark_eV": -3.2, "upper_mark_eV": -0.6}, "Ga 4s": {"electrons_per_atom": 1.4, "centre_eV": -6.61, "lower_mark_eV": -8.7, "upper_mark_eV": -2.7}, "Ga 4p": {"electrons_per_atom": 2.6, "centre_eV": -2.82, "lower_mark_eV": -6.7, "upper_mark_eV": -0.6}}, "states_at_the_fermi_level_per_eV_per_atom": 0.54, "mean_states_per_eV_per_atom_in_ranges_from_the_fermi_level": {"−1.5 to 0 eV": 1.47, "−0.3 to 0 eV": 0.69, "0 to 0.3 eV": 0.57, "0 to 1.5 eV": 0.55}, "shares_at_the_fermi_level_percent": {"Ni 3d": 54, "Ga 4p": 22, "Ba 5d": 12, "Ga 4s": 3, "the rest": 9}, "states_at_the_fermi_level_per_eV_per_atom_of_its_element": {"Ba 5d": 0.39, "Ni 3d": 0.59, "Ga 4s": 0.047, "Ga 4p": 0.36}}, "structure": {"cell": {"a": 15.594, "b": 4.173, "c": 7.565, "beta": 115.63}, "sites": [["Ba", "4i", 0.1517, 0, 0.0885], ["Ni", "4i", 0.0082, 0, 0.6592], ["Ni", "4i", 0.299, 0, 0.5317], ["Ni", "4i", 0.4147, 0, 0.3906], ["Ga", "4i", 0.1566, 0, 0.5844], ["Ga", "4i", 0.4725, 0, 0.7556]], "relaxed_in": "r²SCAN", "starting_structure": "a calculated one from the Alexandria database"}, "ground_state": {"method": "r²SCAN", "program": "our DFT code", "energy_above_hull_meV_per_atom": 62, "magnetic_order": "none"}, "notes_on_the_results": {"notes": ["Within 1.5 eV of the Fermi level the density of states, per eV and atom and averaged over about 0.1 eV, is highest (2.37) at −0.90 eV. It stays above half of that from −2.73 to −0.53 eV, which reaches beyond those 1.5 eV. Within 1.5 eV of the Fermi level it is lowest (0.49) at +0.65 eV."]}, "run_times": {"this_property": ["Our DFT code, r²SCAN single point with density of states, 2 runs (12 atoms, 405 k-points, 2,560-point k-mesh for the density of states): 2.5 to 2.7 min each on 16 vCPUs (Intel Xeon).", "Of these, the runs added for the analysis of the shells (methods run: r²SCAN) used 44 vCPU-minutes.", "Of these, the runs added for the analysis of the Fermi level (methods run: r²SCAN) used 39 vCPU-minutes.", "A calculation may also rest on runs that weren't added for it."]}}